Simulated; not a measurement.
{"formula": "Ba6Te2Se3S", "space_group": "C2/m", "property": "electronic permittivity and Born charges", "method": {"name": "HSE06 perturbation theory, with the ions held, on the structure from r²SCAN+rVV10", "program": "dft", "known_error": "In our tests of HSE06 on 19 crystals without moments, the electronic permittivity was typically 2% from the measured one, and at worst 35% too low."}, "notes": ["The indices and the reflectance, at normal incidence, hold well below the gap and above the vibrations, and the polarisability is by Clausius and Mossotti's relation. A single permittivity is a mean over directions, and the single index and the reflectance follow from the mean electronic permittivity. The principal indices are listed lowest first, and the birefringence is their spread.", "Tensors have x along a and y in the plane of a and b, and a Born tensor is that of the atom at its site's listed position, with a row for each direction of the field. An element's sites are numbered in the structure's order.", "The structure's stability wasn't tested in HSE06.", "The values leave out spin–orbit coupling.", "The remaining notes are on the crystal's structure and ground state.", "The gap in r²SCAN+rVV10 is typically 20 to 30% too narrow, by our tests.", "With spin–orbit coupling a gap in r²SCAN+rVV10 is usually too narrow, so it needn't be nearer the real one than the gap without."], "caution": "Some of these results are doubtful; see the notes after them.", "values": {"electronic_permittivity": 4.83, "refractive_index": 2.2, "principal_refractive_indices": [2.196, 2.198, 2.201], "birefringence": 0.005, "reflectance_below_the_gap": 0.14, "electronic_polarisability_Å3_per_formula_unit": 60.8, "electronic_permittivity_tensor": [[4.83, 0, 0], [0, 4.84, 0], [0, 0, 4.82]], "born_charges_e": [{"site": "Ba1", "mean": 2.5, "tensor": [[2.53, 0, 0], [0, 2.5, 0], [0.02, 0, 2.48]]}, {"site": "Ba2", "mean": 2.54, "tensor": [[2.43, 0, -0.03], [0, 2.58, 0], [-0.05, 0, 2.6]]}, {"site": "Ba3", "mean": 2.55, "tensor": [[2.64, 0, 0.04], [0, 2.5, 0], [0.04, 0, 2.52]]}, {"site": "Te", "mean": -2.39, "tensor": [[-2.37, 0, 0.02], [0, -2.4, 0], [0.01, 0, -2.41]]}, {"site": "Se1", "mean": -2.56, "tensor": [[-2.73, 0, -0.07], [0, -2.46, 0], [-0.06, 0, -2.48]]}, {"site": "Se2", "mean": -2.59, "tensor": [[-2.51, 0, 0.03], [0, -2.64, 0], [0.03, 0, -2.63]]}, {"site": "S", "mean": -2.66, "tensor": [[-2.7, 0, -0.04], [0, -2.63, 0], [-0.03, 0, -2.66]]}]}, "structure": {"cell": {"a": 20.69, "b": 4.741, "c": 9.51, "beta": 103.29}, "sites": [["Ba", "4i", 0.1621, 0, 0.0928], ["Ba", "4i", 0.1635, 0, 0.5714], ["Ba", "4i", 0.4968, 0, 0.7406], ["Te", "4i", 0.3336, 0, 0.1673], ["Se", "2a", 0, 0, 0], ["Se", "4i", 0.3327, 0, 0.6639], ["S", "2c", 0, 0, 0.5]], "relaxed_in": "r²SCAN+rVV10", "starting_structure": "a calculated one from the Alexandria database"}, "ground_state": {"method": "r²SCAN+rVV10", "program": "dft", "energy_above_hull_meV_per_atom": 27, "magnetic_order": "none"}, "notes_on_the_results": {"notes": ["Those differ slightly, which adds to the error of any difference between the runs, and can by itself fail a check.", "The field's k-mesh was a little too coarse. So HSE06's response is corrected by two thirds of the change that r²SCAN shows from that mesh to a converged one, since HSE06's electronic permittivity changed by about that share in our tests. Uncorrected, the mean electronic permittivity is 4.71."]}, "run_times": {"this_property": ["HSE06 single point (12 atoms, 10 k-points): 21 s on 16 vCPUs (Intel Xeon).", "HSE06 DFPT permittivity and Born charges with their ground state (12 atoms, 10 k-points): 16 min on 32 vCPUs (Intel Xeon).", "r²SCAN DFPT permittivity and Born charges with their ground state (12 atoms, 10 k-points): 70 s on 16 vCPUs (Intel Xeon).", "r²SCAN DFPT permittivity and Born charges with their ground state (12 atoms, 36 k-points, further k-points of its own for the field's response): 61 s on 16 vCPUs (AMD EPYC).", "Together these used 9.1 vCPU-hours."]}}